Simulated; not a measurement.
{"formula": "ZrPd8", "space_group": "I4/mmm", "property": "orbital make-up of the electronic states", "method": {"name": "r²SCAN, with Löwdin's projections of the states", "program": "our DFT code", "known_error": "In our tests on 61 crystals, our DFT code and VASP agreed within 0.05 eV on a centre and 1 point on a share nine times in ten, but another choice of orbitals often changes a share by 10 to 60% of itself, and typically moves a centre by 0.1 eV, or by 0.3 for an early metal's d and 0.7 for a metal's p."}, "notes": ["Our DFT code projects the states on free atoms' orbitals, made orthogonal by Löwdin's method, and our own script averages over energy, so counts and shares are approximate.", "A shell's centre is the mean energy of the middle 80% of its filled states, over all its element's atoms, and its marks are the means around their 10% and 90% points. Its count includes its share of the bonds, so a formally empty shell has one too.", "Energies are from the Fermi level, and states are counted down to −12 eV, or −17 for Zr 4d. A shell may have gaps between its marks, so its centre is a mean and needn't be a level. Weight in a distant band can pull a mark far out, and the centre too.", "Densities of states are of both spins, and are converged to about 5%, except beside narrow peaks and in dips. Those at the Fermi level are averaged over about 0.1 eV, so beside a steep edge they take in its tail.", "The rest of the states lies in shells that aren't named, such as most elements' outer s, or in no orbital, as between the atoms. Most metals' empty p shells aren't projected on, so their neighbours' counts and shares take in part of that weight."], "values": {"filled_shells": {"Zr 4d": {"electrons_per_atom": 2.7, "centre_eV": -3.07, "lower_mark_eV": -4.9, "upper_mark_eV": -1.0}, "Pd 4d": {"electrons_per_atom": 9.3, "centre_eV": -2.62, "lower_mark_eV": -4.6, "upper_mark_eV": -0.7}}, "states_at_the_fermi_level_per_eV_per_atom": 0.82, "mean_states_per_eV_per_atom_in_ranges_from_the_fermi_level": {"−1.5 to 0 eV": 1.57, "−0.3 to 0 eV": 1.24, "0 to 0.3 eV": 0.5, "0 to 1.5 eV": 0.34}, "shares_at_the_fermi_level_percent": {"Pd 4d": 85, "Zr 4d": 4, "the rest": 11}, "states_at_the_fermi_level_per_eV_per_atom_of_its_element": {"Zr 4d": 0.26, "Pd 4d": 0.79}}, "structure": {"cell": {"a": 8.375, "c": 3.957}, "sites": [["Zr", "2a", 0, 0, 0], ["Pd", "8h", 0.3333, 0.3333, 0], ["Pd", "8i", 0.3324, 0, 0]], "relaxed_in": "r²SCAN", "starting_structure": "a calculated one, made by putting other elements into a structure from the Materials Project or the Crystallography Open Database and relaxing it with the learned potential PET-OMat"}, "ground_state": {"method": "r²SCAN", "program": "our DFT code", "energy_above_hull_meV_per_atom": 0, "magnetic_order": "none"}, "notes_on_the_results": {"notes": ["Within 1.5 eV of the Fermi level the density of states, per eV and atom and averaged over about 0.1 eV, is highest (2.07) at −0.95 eV. Within 1.5 eV of the Fermi level it is lowest (0.23) at +1.30 eV."]}, "run_times": {"this_property": ["Our DFT code, r²SCAN single point with density of states (9 atoms, 10×10×10 k-mesh, 18×18×18 k-mesh for the density of states): 41 s on 16 vCPUs (Intel Xeon)."]}}